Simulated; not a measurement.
{"material": "amorphous Ga₀.₇Ba₀.₃O₁.₃₅ on Si", "family": "amorphous insulators on silicon, germanium and other cubic channels", "design": {"channel": "Si", "host": "Ga", "guest": "Ba", "share": 0.3, "nitrogen": 0}, "what": "one periodic stack of amorphous Ga₀.₇Ba₀.₃O₁.₃₅ and Si(001), with two interfaces", "formula": "Ba16Ga38O89Si88", "method": "A stack is periodic, with two abrupt interfaces on Si(001), and has no native oxide, interlayer, hydrogen or fixed charge. The insulator has just enough extra anions to take the electrons of the faces' cut bonds. The insulator was melted and quenched between the faces by the learned potential PET-MAD, with every mass set to 25 u, under restraints that keep the channel whole, its back bonds free of anions, the anions apart and the film unpolarised. Then r²SCAN relaxed it for up to about eight steps at one k-point, with the channel's inner planes held, and lined up the two sides by the potentials at their atoms. The insulator's edges are medians over 6 cells of the glass alone, which PET-MAD quenched and r²SCAN relaxed. They are from PBE0 with 1/ε∞ of exact exchange, in one snapshot of PET-MAD's zero-point and 300 K vibrations. The channel's edges are HSE06's at r²SCAN's lattice, with the valence edge raised as spin–orbit coupling raises r²SCAN's. The code is our DFT code, but for the channel's lattice and spin–orbit shift and the glass's ε∞, which are VASP's.", "check_against_measurements": {"summary": "This method failed its check, against internal photoemission from one group on 12 channels and photoemission from seven groups on silicon. Between channels, a change in the insulator's conduction edge over the channel's valence edge was 0.68 eV off (root mean square), where 0.5 was allowed and predicting no change gives 0.70. A change of insulator was 0.69 eV off for electrons, against 0.64, and 0.87 for holes, against 0.92. Without silica, both were about twice as far off as predicting no change. Against internal photoemission, the conduction edges of insulators other than silica lay 0.5 eV too low on silicon, on average, and 0.5 eV too high on germanium. Barriers for holes were 0.7 eV too high on average, and Al₂O₃'s and HfO₂'s on silicon 0.9 to 2.3 eV too high. Nine of the alloy channels weren't compared, SiGe among them. The channel's gap, which the barrier for electrons subtracts, is unchecked, as are the density, the permittivity and the bonds.", "properties": {}}, "caveats": ["The potential feels no long-range field, and it sets where the ions near the interface end up, and so the interface's dipole. Melting eight pairs again in r²SCAN moved their mean barriers by up to 0.7 eV, and the standard errors leave that out.", "A stack has a gap if r²SCAN gives it over 0.3 eV at its one k-point. The others are averaged in, and the mean is unsound if they are the majority.", "By our own rule, a cell is partly crystallised if its cations' strongest Bragg peak is over half a perfect crystal's. Glassy ones have 0.15 to 0.4 of it, and some lie between.", "The hybrid's gaps of these glasses can miss those of real films by about 2 eV either way. Silica's is 9.9 eV against a measured 8.9 (Afanas'ev and Stesmans, 2000)."], "this_stack": {"electron_barrier_ev": 0.425, "hole_barrier_ev": 3.522, "r2scan_gap_at_one_k_point_ev": 1.001}, "mean_of_all_stacks": {"electron_barrier_ev": 0.167, "hole_barrier_ev": 3.78, "percent_with_a_gap": 60.0}, "partly_crystallised": false, "strongest_bragg_peak_of_the_cations": 0.198, "mean_atom_of_the_channel_faces": {"bonds_to_insulator_anions": 2.0, "bonds_to_insulator_cations": 0.0, "bonds_along_the_face": 0.0, "share_with_under_four_bonds": 0.0}, "largest_force_left_ev_angstrom": 0.081, "quench_ps": 13.8, "structure_from_learned_potential": {"lattice_angstrom": [[10.88, 0.0, 0.0], [0.0, 10.88, 0.0], [0.0, 0.0, 34.813]], "sites_fractional": [["Si", 0.0066, 0.0198, 0.3901], ["Si", 0.2288, 0.221, 0.3957], ["Si", 0.0316, 0.5195, 0.3897], ["Si", 0.2353, 0.7294, 0.3951], ["Si", 0.5281, 0.0112, 0.3879], ["Si", 0.7226, 0.2288, 0.3886], ["Si", 0.5207, 0.5258, 0.3894], ["Si", 0.7381, 0.7275, 0.386], ["Si", 0.1349, 0.3708, 0.3534], ["Si", 0.3746, 0.1213, 0.3541], ["Si", 0.1213, 0.8704, 0.355], ["Si", 0.3732, 0.6286, 0.3525], ["Si", 0.6198, 0.3753, 0.3513], ["Si", 0.8722, 0.1294, 0.3507], ["Si", 0.6324, 0.8727, 0.3486], ["Si", 0.8809, 0.6165, 0.3505], ["Si", 0.0021, 0.2544, 0.3131], ["Si", 0.2486, 0.9962, 0.3144], ["Si", 0.0002, 0.7499, 0.313], ["Si", 0.2527, 0.4991, 0.3132], ["Si", 0.4946, 0.2483, 0.3132], ["Si", 0.7533, 0.0015, 0.3112], ["Si", 0.4983, 0.751, 0.3122], ["Si", 0.7504, 0.4957, 0.3122], ["Si", 0.125, 0.125, 0.2734], ["Si", 0.375, 0.375, 0.2734], ["Si", 0.125, 0.625, 0.2734], ["Si", 0.375, 0.875, 0.2734], ["Si", 0.625, 0.125, 0.2734], ["Si", 0.875, 0.375, 0.2734], ["Si", 0.625, 0.625, 0.2734], ["Si", 0.875, 0.875, 0.2734], ["Si", 0.0, 0.0, 0.2344], ["Si", 0.25, 0.25, 0.2344], ["Si", 0.0, 0.5, 0.2344], ["Si", 0.25, 0.75, 0.2344], ["Si", 0.5, 0.0, 0.2344], ["Si", 0.75, 0.25, 0.2344], ["Si", 0.5, 0.5, 0.2344], ["Si", 0.75, 0.75, 0.2344], ["Si", 0.125, 0.375, 0.1953], ["Si", 0.375, 0.125, 0.1953], ["Si", 0.125, 0.875, 0.1953], ["Si", 0.375, 0.625, 0.1953], ["Si", 0.625, 0.375, 0.1953], ["Si", 0.875, 0.125, 0.1953], ["Si", 0.625, 0.875, 0.1953], ["Si", 0.875, 0.625, 0.1953], ["Si", 0.0, 0.25, 0.1563], ["Si", 0.25, 0.0, 0.1563], ["Si", 0.0, 0.75, 0.1563], ["Si", 0.25, 0.5, 0.1563], ["Si", 0.5, 0.25, 0.1563], ["Si", 0.75, 0.0, 0.1563], ["Si", 0.5, 0.75, 0.1563], ["Si", 0.75, 0.5, 0.1563], ["Si", 0.125, 0.125, 0.1172], ["Si", 0.375, 0.375, 0.1172], ["Si", 0.125, 0.625, 0.1172], ["Si", 0.375, 0.875, 0.1172], ["Si", 0.625, 0.125, 0.1172], ["Si", 0.875, 0.375, 0.1172], ["Si", 0.625, 0.625, 0.1172], ["Si", 0.875, 0.875, 0.1172], ["Si", 0.999, 0.9998, 0.0762], ["Si", 0.251, 0.2512, 0.0767], ["Si", 0.0037, 0.5005, 0.0773], ["Si", 0.2456, 0.7543, 0.0791], ["Si", 0.5, 0.0014, 0.077], ["Si", 0.7521, 0.2468, 0.0781], ["Si", 0.5007, 0.5005, 0.0778], ["Si", 0.7511, 0.7511, 0.076], ["Si", 0.1355, 0.383, 0.0365], ["Si", 0.3756, 0.1274, 0.037], ["Si", 0.1293, 0.8787, 0.0369], ["Si", 0.3709, 0.6299, 0.0416], ["Si", 0.6294, 0.3752, 0.0402], ["Si", 0.8755, 0.1251, 0.0359], ["Si", 0.6279, 0.8809, 0.0359], ["Si", 0.8799, 0.6248, 0.0371], ["Si", 0.9914, 0.2718, 0.0006], ["Si", 0.2731, 0.9844, 0.9959], ["Si", 0.0267, 0.7326, 0.9983], ["Si", 0.2451, 0.533, 0.9956], ["Si", 0.5178, 0.2424, 0.0001], ["Si", 0.723, 0.0322, 0.9931], ["Si", 0.4717, 0.7713, 0.0033], ["Si", 0.7757, 0.4707, 0.9998], ["O", 0.3099, 0.5073, 0.9536], ["O", 0.3095, 0.7727, 0.5611], ["Ga", 0.3905, 0.1765, 0.5797], ["O", 0.8095, 0.7798, 0.4222], ["O", 0.0314, 0.76, 0.577], ["O", 0.0353, 0.563, 0.5338], ["Ba", 0.759, 0.1136, 0.6166], ["Ba", 0.164, 0.4049, 0.4905], ["Ga", 0.8526, 0.9153, 0.7015], ["O", 0.4684, 0.3034, 0.9616], ["O", 0.4919, 0.8587, 0.7518], ["O", 0.3399, 0.2829, 0.6838], ["O", 0.7323, 0.9126, 0.4901], ["Ga", 0.4459, 0.1543, 0.8434], ["Ga", 0.6313, 0.7189, 0.8645], ["O", 0.4308, 0.0008, 0.8199], ["O", 0.4901, 0.9488, 0.4279], ["Ba", 0.3634, 0.9215, 0.8941], ["O", 0.6215, 0.1399, 0.9869], ["Ba", 0.6339, 0.3589, 0.9088], ["O", 0.6048, 0.8715, 0.8898], ["O", 0.5122, 0.6982, 0.965], ["Ba", 0.7406, 0.7386, 0.9457], ["O", 0.5225, 0.1202, 0.8897], ["O", 0.2338, 0.0286, 0.9535], ["Ga", 0.9629, 0.7157, 0.5281], ["O", 0.0645, 0.8519, 0.873], ["O", 0.9764, 0.7862, 0.9582], ["Ga", 0.8075, 0.4905, 0.6209], ["O", 0.8683, 0.3796, 0.5002], ["Ga", 0.4382, 0.8281, 0.4599], ["O", 0.4352, 0.0065, 0.5883], ["O", 0.3211, 0.1054, 0.7502], ["O", 0.7223, 0.5107, 0.9593], ["Ga", 0.6569, 0.2347, 0.7793], ["O", 0.1128, 0.7516, 0.742], ["Ba", 0.9945, 0.0217, 0.9275], ["O", 0.9492, 0.5515, 0.7773], ["Ba", 0.1597, 0.9206, 0.7975], ["O", 0.7665, 0.1786, 0.8898], ["Ga", 0.8814, 0.279, 0.5431], ["O", 0.5573, 0.4521, 0.6766], ["Ga", 0.4736, 0.4022, 0.553], ["O", 0.4897, 0.5608, 0.5846], ["Ga", 0.0815, 0.0063, 0.6502], ["O", 0.8712, 0.0408, 0.7354], ["Ga", 0.5815, 0.6898, 0.6024], ["O", 0.2145, 0.9006, 0.6297], ["O", 0.4772, 0.4845, 0.4326], ["Ga", 0.061, 0.5809, 0.5854], ["Ga", 0.4457, 0.0115, 0.7682], ["O", 0.6984, 0.9478, 0.6785], ["O", 0.4124, 0.9336, 0.5011], ["O", 0.7402, 0.545, 0.4654], ["O", 0.956, 0.993, 0.4334], ["O", 0.9887, 0.3045, 0.7364], ["Ga", 0.3298, 0.6026, 0.5733], ["O", 0.1572, 0.997, 0.5501], ["Ga", 0.8752, 0.152, 0.85], ["Ba", 0.5979, 0.6861, 0.6985], ["Ba", 0.6171, 0.1369, 0.4904], ["O", 0.8066, 0.1857, 0.8001], ["Ba", 0.3825, 0.374, 0.7568], ["O", 0.5579, 0.5935, 0.8936], ["O", 0.1634, 0.3737, 0.803], ["O", 0.8049, 0.7117, 0.8719], ["Ba", 0.2614, 0.2603, 0.9303], ["O", 0.2589, 0.2527, 0.4391], ["Ga", 0.5895, 0.0592, 0.6967], ["Ga", 0.1107, 0.1405, 0.5757], ["Ga", 0.8358, 0.417, 0.4498], ["O", 0.1461, 0.0992, 0.6873], ["Ga", 0.0565, 0.4312, 0.7656], ["Ba", 0.0972, 0.6429, 0.9022], ["Ga", 0.3057, 0.1225, 0.6985], ["O", 0.7163, 0.6315, 0.6268], ["O", 0.5962, 0.4553, 0.5172], ["O", 0.1231, 0.1116, 0.3992], ["Ba", 0.0912, 0.6936, 0.6707], ["O", 0.1755, 0.5025, 0.7319], ["O", 0.0496, 0.1229, 0.7994], ["Ga", 0.9529, 0.7076, 0.7617], ["O", 0.9349, 0.8217, 0.8005], ["Ba", 0.7215, 0.917, 0.7882], ["Ga", 0.392, 0.9198, 0.6345], ["Ga", 0.1351, 0.2342, 0.8308], ["Ga", 0.5719, 0.5435, 0.4711], ["Ga", 0.1688, 0.8577, 0.5784], ["O", 0.2897, 0.7181, 0.8023], ["O", 0.3292, 0.4828, 0.5361], ["O", 0.0466, 0.2482, 0.5408], ["O", 0.6052, 0.2077, 0.6713], ["Ga", 0.6712, 0.7784, 0.5139], ["O", 0.9731, 0.5295, 0.6265], ["O", 0.6701, 0.3541, 0.7439], ["O", 0.9677, 0.8929, 0.6638], ["O", 0.7539, 0.9894, 0.949], ["O", 0.2927, 0.7815, 0.4357], ["O", 0.9832, 0.4534, 0.4288], ["Ga", 0.7659, 0.4996, 0.5242], ["O", 0.4408, 0.2381, 0.5332], ["O", 0.4275, 0.0185, 0.6767], ["Ba", 0.0812, 0.325, 0.6673], ["O", 0.2829, 0.1917, 0.8558], ["O", 0.7935, 0.6711, 0.5311], ["Ga", 0.8669, 0.8759, 0.4601], ["O", 0.3782, 0.8783, 0.9871], ["O", 0.5853, 0.8047, 0.5596], ["O", 0.9949, 0.8217, 0.4902], ["O", 0.5892, 0.0955, 0.7494], ["O", 0.5433, 0.711, 0.4819], ["O", 0.2103, 0.5845, 0.6091], ["O", 0.763, 0.2807, 0.4305], ["O", 0.8347, 0.7638, 0.7261], ["O", 0.5293, 0.2643, 0.8124], ["Ga", 0.474, 0.3242, 0.6547], ["O", 0.769, 0.1607, 0.5466], ["Ga", 0.424, 0.6208, 0.9262], ["Ga", 0.4354, 0.8835, 0.5502], ["O", 0.0547, 0.2202, 0.9629], ["O", 0.8835, 0.3708, 0.9895], ["Ga", 0.9111, 0.8298, 0.853], ["O", 0.5904, 0.7217, 0.8138], ["O", 0.243, 0.1973, 0.6019], ["O", 0.4092, 0.6154, 0.7458], ["O", 0.6245, 0.6337, 0.3973], ["O", 0.4859, 0.3036, 0.6024], ["O", 0.0193, 0.2147, 0.8696], ["Ga", 0.6762, 0.0303, 0.895], ["Ba", 0.174, 0.0014, 0.4763], ["O", 0.1292, 0.6267, 0.9844], ["O", 0.8094, 0.3615, 0.6563], ["O", 0.0029, 0.1101, 0.6159], ["O", 0.8075, 0.4204, 0.5711], ["Ga", 0.9409, 0.1667, 0.7618], ["O", 0.8263, 0.9817, 0.8576], ["O", 0.6253, 0.1202, 0.4017], ["Ga", 0.4506, 0.7288, 0.7855], ["Ga", 0.2383, 0.6418, 0.7565], ["Ga", 0.688, 0.3521, 0.6926], ["O", 0.308, 0.7061, 0.9021], ["O", 0.1337, 0.6211, 0.4053], ["O", 0.4789, 0.7777, 0.6358]]}, "structure_after_r2scan": {"lattice_angstrom": [[10.88, 0.0, 0.0], [0.0, 10.88, 0.0], [0.0, 0.0, 34.813]], "sites_fractional": [["Si", 0.0054, 0.0217, 0.3897], ["Si", 0.2279, 0.2219, 0.3964], ["Si", 0.031, 0.5214, 0.3904], ["Si", 0.2332, 0.7314, 0.3945], ["Si", 0.5269, 0.0131, 0.3881], ["Si", 0.7222, 0.2306, 0.3886], ["Si", 0.518, 0.5263, 0.3894], ["Si", 0.736, 0.7272, 0.3875], ["Si", 0.1337, 0.372, 0.3543], ["Si", 0.3729, 0.1221, 0.3547], ["Si", 0.1197, 0.872, 0.355], ["Si", 0.3716, 0.6297, 0.3525], ["Si", 0.6191, 0.3768, 0.3516], ["Si", 0.8712, 0.131, 0.3507], ["Si", 0.6318, 0.8731, 0.3498], ["Si", 0.8794, 0.6181, 0.3516], ["Si", 0.0026, 0.2549, 0.3131], ["Si", 0.2483, 0.9969, 0.3143], ["Si", 0.9996, 0.7494, 0.313], ["Si", 0.2517, 0.4989, 0.3131], ["Si", 0.4947, 0.2479, 0.3133], ["Si", 0.7525, 0.0011, 0.3114], ["Si", 0.499, 0.7512, 0.3124], ["Si", 0.7507, 0.4966, 0.3124], ["Si", 0.125, 0.125, 0.2734], ["Si", 0.375, 0.375, 0.2734], ["Si", 0.125, 0.625, 0.2734], ["Si", 0.375, 0.875, 0.2734], ["Si", 0.625, 0.125, 0.2734], ["Si", 0.875, 0.375, 0.2734], ["Si", 0.625, 0.625, 0.2734], ["Si", 0.875, 0.875, 0.2734], ["Si", 0.0, 0.0, 0.2344], ["Si", 0.25, 0.25, 0.2344], ["Si", 0.0, 0.5, 0.2344], ["Si", 0.25, 0.75, 0.2344], ["Si", 0.5, 0.0, 0.2344], ["Si", 0.75, 0.25, 0.2344], ["Si", 0.5, 0.5, 0.2344], ["Si", 0.75, 0.75, 0.2344], ["Si", 0.125, 0.375, 0.1953], ["Si", 0.375, 0.125, 0.1953], ["Si", 0.125, 0.875, 0.1953], ["Si", 0.375, 0.625, 0.1953], ["Si", 0.625, 0.375, 0.1953], ["Si", 0.875, 0.125, 0.1953], ["Si", 0.625, 0.875, 0.1953], ["Si", 0.875, 0.625, 0.1953], ["Si", 0.0, 0.25, 0.1563], ["Si", 0.25, 0.0, 0.1563], ["Si", 0.0, 0.75, 0.1563], ["Si", 0.25, 0.5, 0.1563], ["Si", 0.5, 0.25, 0.1563], ["Si", 0.75, 0.0, 0.1563], ["Si", 0.5, 0.75, 0.1563], ["Si", 0.75, 0.5, 0.1563], ["Si", 0.125, 0.125, 0.1172], ["Si", 0.375, 0.375, 0.1172], ["Si", 0.125, 0.625, 0.1172], ["Si", 0.375, 0.875, 0.1172], ["Si", 0.625, 0.125, 0.1172], ["Si", 0.875, 0.375, 0.1172], ["Si", 0.625, 0.625, 0.1172], ["Si", 0.875, 0.875, 0.1172], ["Si", 0.9974, 0.0008, 0.0767], ["Si", 0.2499, 0.252, 0.0774], ["Si", 0.003, 0.5005, 0.0776], ["Si", 0.2455, 0.7539, 0.0796], ["Si", 0.4997, 0.0012, 0.0776], ["Si", 0.7513, 0.2469, 0.078], ["Si", 0.5002, 0.5006, 0.0784], ["Si", 0.7501, 0.7516, 0.0765], ["Si", 0.1338, 0.3814, 0.0369], ["Si", 0.374, 0.1275, 0.0386], ["Si", 0.1267, 0.8785, 0.0384], ["Si", 0.3709, 0.6294, 0.0422], ["Si", 0.6256, 0.3748, 0.0405], ["Si", 0.8751, 0.1243, 0.0357], ["Si", 0.6262, 0.8804, 0.0364], ["Si", 0.8765, 0.6243, 0.0381], ["Si", 0.9887, 0.2732, 0.0004], ["Si", 0.2692, 0.9861, 0.999], ["Si", 0.0236, 0.7329, 0.0007], ["Si", 0.2415, 0.5329, 0.9978], ["Si", 0.5144, 0.2405, 0.0011], ["Si", 0.7201, 0.0319, 0.9944], ["Si", 0.4681, 0.773, 0.0041], ["Si", 0.7718, 0.4708, 0.0013], ["O", 0.3038, 0.5058, 0.9553], ["O", 0.3059, 0.7715, 0.5619], ["Ga", 0.3875, 0.1762, 0.5793], ["O", 0.8007, 0.7726, 0.4261], ["O", 0.0266, 0.7613, 0.5776], ["O", 0.0315, 0.5643, 0.5343], ["Ba", 0.7559, 0.1021, 0.6153], ["Ba", 0.1581, 0.4038, 0.4901], ["Ga", 0.8477, 0.9103, 0.7012], ["O", 0.4617, 0.298, 0.9622], ["O", 0.4847, 0.8508, 0.7527], ["O", 0.3374, 0.2798, 0.6837], ["O", 0.7318, 0.9162, 0.4917], ["Ga", 0.4442, 0.1439, 0.8434], ["Ga", 0.6221, 0.7116, 0.8666], ["O", 0.4252, 0.9907, 0.8203], ["O", 0.4923, 0.9571, 0.43], ["Ba", 0.3687, 0.9222, 0.903], ["O", 0.6195, 0.14, 0.9872], ["Ba", 0.6314, 0.3543, 0.9116], ["O", 0.6005, 0.8635, 0.893], ["O", 0.506, 0.7018, 0.965], ["Ba", 0.7376, 0.7363, 0.9485], ["O", 0.5235, 0.1128, 0.8895], ["O", 0.2264, 0.0333, 0.957], ["Ga", 0.9593, 0.717, 0.5281], ["O", 0.0492, 0.8463, 0.8759], ["O", 0.9734, 0.7863, 0.9603], ["Ga", 0.8028, 0.4886, 0.6208], ["O", 0.8664, 0.3797, 0.5005], ["Ga", 0.438, 0.8301, 0.459], ["O", 0.4312, 0.0052, 0.5882], ["O", 0.3244, 0.1074, 0.7499], ["O", 0.716, 0.5096, 0.9607], ["Ga", 0.6588, 0.2228, 0.7788], ["O", 0.111, 0.7466, 0.7439], ["Ba", 0.9908, 0.021, 0.93], ["O", 0.9473, 0.5447, 0.7767], ["Ba", 0.158, 0.9021, 0.8071], ["O", 0.7673, 0.1732, 0.892], ["Ga", 0.875, 0.2793, 0.5431], ["O", 0.5546, 0.446, 0.6784], ["Ga", 0.4697, 0.4028, 0.5525], ["O", 0.483, 0.5581, 0.5863], ["Ga", 0.0783, 0.0044, 0.6501], ["O", 0.8608, 0.0391, 0.7341], ["Ga", 0.5771, 0.6883, 0.6018], ["O", 0.2105, 0.8997, 0.6296], ["O", 0.4738, 0.4836, 0.4327], ["Ga", 0.0553, 0.5826, 0.5858], ["Ga", 0.4405, 0.0052, 0.7684], ["O", 0.692, 0.9383, 0.6792], ["O", 0.4092, 0.9318, 0.5013], ["O", 0.7377, 0.5422, 0.4662], ["O", 0.9528, 0.9929, 0.433], ["O", 0.9846, 0.2977, 0.7355], ["Ga", 0.3241, 0.6005, 0.5741], ["O", 0.1539, 0.9966, 0.5497], ["Ga", 0.8665, 0.1432, 0.8506], ["Ba", 0.5921, 0.6818, 0.6979], ["Ba", 0.6108, 0.1351, 0.4878], ["O", 0.8097, 0.1753, 0.7999], ["Ba", 0.3841, 0.3667, 0.7571], ["O", 0.5469, 0.5854, 0.8946], ["O", 0.1591, 0.3635, 0.802], ["O", 0.7948, 0.7022, 0.8741], ["Ba", 0.2558, 0.2627, 0.9304], ["O", 0.2575, 0.2505, 0.4405], ["Ga", 0.5851, 0.0531, 0.6966], ["Ga", 0.1066, 0.1391, 0.5753], ["Ga", 0.8351, 0.4161, 0.4497], ["O", 0.1425, 0.0972, 0.6874], ["Ga", 0.0533, 0.4229, 0.7647], ["Ba", 0.0912, 0.6419, 0.9064], ["Ga", 0.3021, 0.12, 0.6985], ["O", 0.7099, 0.6286, 0.6271], ["O", 0.5907, 0.4617, 0.5178], ["O", 0.121, 0.1128, 0.4006], ["Ba", 0.0863, 0.692, 0.6715], ["O", 0.1725, 0.496, 0.7314], ["O", 0.0646, 0.1084, 0.7935], ["Ga", 0.9513, 0.7025, 0.7628], ["O", 0.9285, 0.811, 0.8028], ["Ba", 0.7163, 0.9059, 0.7872], ["Ga", 0.3874, 0.9183, 0.6339], ["Ga", 0.1366, 0.2193, 0.828], ["Ga", 0.5696, 0.5453, 0.4703], ["Ga", 0.165, 0.8574, 0.578], ["O", 0.2863, 0.7009, 0.8033], ["O", 0.322, 0.48, 0.5374], ["O", 0.0405, 0.2499, 0.5423], ["O", 0.6032, 0.2016, 0.6714], ["Ga", 0.6691, 0.7792, 0.5133], ["O", 0.9677, 0.5303, 0.6269], ["O", 0.6692, 0.344, 0.7442], ["O", 0.9642, 0.8915, 0.664], ["O", 0.7507, 0.9865, 0.9503], ["O", 0.2918, 0.7861, 0.4351], ["O", 0.983, 0.4569, 0.4302], ["Ga", 0.7623, 0.5008, 0.5236], ["O", 0.4388, 0.2384, 0.5332], ["O", 0.4229, 0.014, 0.6767], ["Ba", 0.0801, 0.3244, 0.6661], ["O", 0.2822, 0.1852, 0.8556], ["O", 0.7902, 0.6722, 0.5314], ["Ga", 0.8644, 0.8782, 0.4602], ["O", 0.3746, 0.881, 0.9881], ["O", 0.5818, 0.8024, 0.5593], ["O", 0.9918, 0.8255, 0.4911], ["O", 0.5872, 0.0851, 0.7496], ["O", 0.5414, 0.7127, 0.4815], ["O", 0.2043, 0.5846, 0.61], ["O", 0.7623, 0.2795, 0.4312], ["O", 0.8335, 0.7608, 0.7272], ["O", 0.5307, 0.2503, 0.812], ["Ga", 0.4724, 0.3205, 0.6548], ["O", 0.7623, 0.1614, 0.5471], ["Ga", 0.4164, 0.6179, 0.9278], ["Ga", 0.4321, 0.8817, 0.55], ["O", 0.0476, 0.2291, 0.9608], ["O", 0.8794, 0.3715, 0.9907], ["Ga", 0.8979, 0.8211, 0.855], ["O", 0.5842, 0.7151, 0.8156], ["O", 0.2394, 0.196, 0.6016], ["O", 0.4069, 0.609, 0.7456], ["O", 0.6212, 0.6339, 0.399], ["O", 0.4819, 0.3018, 0.6028], ["O", 0.0194, 0.1913, 0.866], ["Ga", 0.675, 0.0231, 0.8961], ["Ba", 0.1735, 0.0008, 0.4745], ["O", 0.1262, 0.6269, 0.9867], ["O", 0.8066, 0.361, 0.6566], ["O", 0.9996, 0.1077, 0.6159], ["O", 0.8024, 0.4216, 0.571], ["Ga", 0.9448, 0.1559, 0.7604], ["O", 0.8119, 0.9733, 0.8573], ["O", 0.6246, 0.1223, 0.4018], ["Ga", 0.4462, 0.7198, 0.7864], ["Ga", 0.2355, 0.6335, 0.7565], ["Ga", 0.6868, 0.3454, 0.6929], ["O", 0.3018, 0.7076, 0.904], ["O", 0.1325, 0.6236, 0.4065], ["O", 0.4765, 0.7776, 0.6355]]}, "definitions": "The barrier for holes is the channel's valence edge less the insulator's, and that for electrons is the insulator's conduction edge less the channel's. By our own rule, the glass's valence edge passes over one filled level for every 20 anions, which in oxides usually puts it 0.2 to 0.7 eV under the highest, and with nitrogen can put it further. Its conduction edge passes over up to as many empty levels that are spread over fewer than ten atoms.", "run_times": ["r²SCAN and HSE06 on the channel's crystal in our DFT code (8 atoms): 26 s on 16 vCPUs (Intel Xeon).", "melt, quench and vibrations of the glass with PET-MAD, 6 runs (113 atoms): 2,467 to 2,678 s each on 4 vCPUs (AMD EPYC).", "r²SCAN relaxation of the glass in our DFT code, 6 runs (113 atoms): 236 to 598 s each on 16 vCPUs (AMD EPYC, Intel Xeon).", "levels of the glass in our DFT code, once with HSE06 and twice with dielectric-dependent PBE0, 6 runs (113 atoms): 511 to 1,018 s each on 16 vCPUs (AMD EPYC, Intel Xeon).", "melt and quench of the insulator on the channel with PET-MAD, 10 runs (231 atoms): 974 to 4,898 s each on 16 vCPUs (AMD EPYC, Intel Xeon).", "r²SCAN relaxation of the stack in our DFT code, 10 runs (231 atoms): 194 to 571 s each on 16 vCPUs (AMD EPYC, Intel Xeon)."]}